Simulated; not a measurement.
{"formula": "Sr3S2I2", "space_group": "C2/m", "property": "Bader charges", "method": {"name": "r²SCAN+rVV10, with Bader's analysis of the density", "program": "our DFT code", "known_error": "In our tests on over 100 crystals, our DFT code's and VASP's mean charges of an element differed by 0.01 e in the median, and by about 0.3 e at most, in perchlorates, where our DFT code's match a calculation with all the electrons."}, "notes": ["A Bader charge is not an oxidation state: in a salt it's usually smaller, and in an alloy it also counts how the atoms share the space.", "Our own script averages the atoms' charges, and gives any maximum of the density on a bond between two like atoms of a non-metal or metalloid to those atoms.", "The values leave out spin–orbit coupling.", "The remaining notes are on the crystal's structure and ground state.", "The gap in r²SCAN+rVV10 is typically 20 to 30% too narrow, by our tests."], "structure": {"cell": {"a": 14.441, "b": 4.281, "c": 8.089, "beta": 97.75}, "sites": [["Sr", "2a", 0, 0, 0], ["Sr", "4i", 0.234, 0, 0.7757], ["S", "4i", 0.3691, 0, 0.0828], ["I", "4i", 0.1226, 0, 0.3832]], "relaxed_in": "r²SCAN+rVV10", "starting_structure": "a calculated one from the Alexandria database"}, "values": {"mean_charges_e": {"Sr": 1.53, "S": -1.5, "I": -0.79}, "mean_basin_volumes_Å3": {"Sr": 19.8, "S": 39.3, "I": 53.6}}, "ground_state": {"method": "r²SCAN+rVV10", "program": "our DFT code", "energy_above_hull_meV_per_atom": 64, "magnetic_order": "none"}, "run_times": {"this_property": ["Our DFT code, r²SCAN+rVV10 single point with Bader charges (7 atoms, 200 k-points): 36 s on 4 vCPUs (Intel Xeon)."]}}